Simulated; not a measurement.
{"formula": "CaCd3O4", "space_group": "Pm-3m", "property": "refractive index and optical absorption", "method": {"name": "r²SCAN by independent particles, moved to HSE06's gap, without excitons, local fields, phonons or spin–orbit coupling", "program": "dft", "known_error": "In our tests on 54 crystals with direct gaps over 1.2 eV, it missed the refractive index measured below the gap by 3% on average, while Abbe numbers were about a quarter too high, and absorption near the edge was often only half the measured."}, "notes": ["The onsets share the error of HSE06's gap. In our tests on 31 oxides and halides of Zn, Cd, Ga, In, Ge, Sn or Sb, HSE06's gap was nearly always narrower than the measured one, by 0.55 eV on average.", "The remaining notes are on the crystal's structure and ground state.", "The gap of an oxide of Zn, Cd, In or tetravalent Sn in r²SCAN is often half the real one."], "caution": "Some of these results are doubtful; see the notes after them.", "values": {"refractive_index_at_long_wavelengths": 2.16, "electronic_permittivity": 4.67, "refractive_index_at_589_nm": 2.29, "abbe_number": null, "onset_of_direct_absorption_at_1_per_μm_eV": 2.44, "onset_above_band_gap_eV": 1.21, "onset_of_direct_absorption_at_10_per_μm_eV": 3.38, "direct_absorption_at_589_nm_per_μm": 0, "efficiency_of_an_ideal_solar_cell_0.5_μm_thick_by_direct_absorption_percent": 5.6}, "structure": {"cell": {"a": 4.724}, "sites": [["Ca", "1a", 0, 0, 0], ["Cd", "3c", 0, 0.5, 0.5], ["O", "1b", 0.5, 0.5, 0.5], ["O", "3d", 0.5, 0, 0]], "relaxed_in": "r²SCAN", "starting_structure": "a calculated one from the Open Quantum Materials Database"}, "ground_state": {"method": "r²SCAN", "program": "dft", "energy_above_hull_meV_per_atom": 1, "magnetic_order": "none"}, "notes_on_the_results": {"notes": ["Every transition is moved up by 0.91 eV, which makes the least direct gap 2.42 eV, as in HSE06. The band gap in HSE06 is 1.23 eV, and without phonons nothing is absorbed between the two.", "The transition across r²SCAN's least direct gap, at Γ, is allowed: its Kane energy 2|p|²/m is 4.85 eV, as a mean over polarisations. That is summed over the 3 transitions within about 0.03 eV of the lowest.", "Up to 9 eV, the mean ε₂, smoothed by 0.1 eV, has peaks of 3.9 at 6.1 eV and 5.0 at 7.8 eV.", "The index rises by 0.1683 from 656 to 486 nm, for an Abbe number of 7.7, which doesn't count, since the crystal absorbs at or near those wavelengths.", "Sunlight (AM1.5G) offers 38.5 mA/cm² above the band gap of 1.23 eV, of which a film 500 nm thick on a mirror, with no reflection at its front, absorbs 6.8 by direct transitions. With only the radiative loss of a perfect absorber with that gap, a film's efficiency would be 5.6%. With so indirect a gap a real film also absorbs with a phonon's help, as silicon does, and could be far more efficient."]}, "run_times": {"this_property": ["HSE06 single point (8 atoms, 128 k-points): 15 s on 16 vCPUs (Intel Xeon).", "r²SCAN single point with independent-particle optics (8 atoms, 500 k-points, 76 bands, k·p interpolation between the k-points): 25 s on 4 vCPUs (Intel Xeon).", "r²SCAN single point with independent-particle optics (8 atoms, 500 k-points, 1 k-point for the optics, 17 empty bands): 10 s on 4 vCPUs (Intel Xeon).", "Together these used 6.3 vCPU-minutes."]}}